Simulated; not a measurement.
{"material": "amorphous NbTaO₅ on 4H-SiC", "family": "amorphous insulators on GaN and silicon carbide", "design": {"channel": "4H-SiC", "host": "Nb", "guest": "Ta", "share": 0.5, "nitrogen": 0}, "what": "one periodic stack of amorphous NbTaO₅ and 4H-SiC(0001), with two interfaces", "formula": "Nb13Ta13C120H24O77Si120", "method": "Quenched from the melt with the learned potential PET-MAD, and partly relaxed in r²SCAN with the channel's inner planes held. The barriers use this stack's line-up, HSE06 edges for the channel, and dielectric-dependent PBE0 edges for the vibrating glass. The channel is two mirrored halves, whose backs are capped with hydrogen and face each other across a gap.", "check_against_measurements": {"summary": "Barriers for holes were compared with 18 photoemission values from three groups, mostly of simple oxides on GaN. A change of insulator within one group's values was 0.63 eV off, against 1.03 eV for predicting no change, but among the metal oxides alone it was hardly better than predicting no change. Barriers for electrons failed the same check (1.6 eV off, no better than no change), and oxynitrides, the interface's own dipole and the other properties are unchecked.", "properties": {"barrier for holes": {"bar": "missed, with an error in a change of 0.63 eV, where 0.5 was allowed and predicting no change gives 1.03", "least_change_taken_as_resolved": "0.65 eV"}}, "failed": {"barrier for electrons": "an error in a change of 1.63 eV, against a bar of 0.50 and 1.60 for predicting no change"}}, "known_limit": "Against 12 measured cases on GaN and SiC, ten of this method's conduction edges were within about 0.8 eV, as often high as low. MgO's was about 3 eV too low, and that of an oxide of Al and Ti 1.5 eV too high. So a change in the barrier for electrons between insulators was no better than predicting none.", "caveats": ["By our own rule, a cell is partly crystallised if its cations' strongest Bragg peak is over half a perfect crystal's. Glassy ones have 0.15 to 0.4 of it, and some lie between.", "The hybrid's gaps of these glasses can miss those of real films by about 2 eV either way. Silica's is 9.9 eV against a measured 8.9 (Afanas'ev and Stesmans, 2000), and MgO's barriers on GaN are 2.3 eV for holes and 0.1 for electrons, against a measured 1.2 and 2.8 (Supardan and colleagues, 2019)."], "quench_ps": 14.1, "partly_crystallised": false, "strongest_bragg_peak_of_the_cations": 0.317, "barriers_ev": {"electrons": 0.14, "holes": 1.811}, "r2scan_gap_at_one_k_point_ev": 2.419, "largest_force_left_ev_angstrom": 0.059, "structure_from_learned_potential": {"lattice_angstrom": [[9.228, 5.328, 0.0], [-9.228, 5.328, 0.0], [0.0, 0.0, 45.066]], "sites_fractional": [["Si", 0.002, 0.4982, 0.607], ["Si", 0.1733, 0.8346, 0.6085], ["Si", 0.0061, 0.0009, 0.6083], ["Si", 0.1666, 0.3355, 0.608], ["Si", 0.3361, 0.668, 0.6086], ["Si", 0.3362, 0.1669, 0.6085], ["Si", 0.4997, 0.5007, 0.6068], ["Si", 0.6726, 0.8407, 0.6092], ["Si", 0.4998, 0.9981, 0.6084], ["Si", 0.6675, 0.3302, 0.6065], ["Si", 0.84, 0.6633, 0.609], ["Si", 0.8362, 0.1677, 0.6085], ["C", 0.1696, 0.6674, 0.5944], ["C", 0.3357, 0.0012, 0.5938], ["C", 0.1707, 0.169, 0.5947], ["C", 0.3334, 0.5015, 0.5937], ["C", 0.503, 0.8338, 0.5944], ["C", 0.501, 0.3337, 0.5941], ["C", 0.6723, 0.6699, 0.596], ["C", 0.839, 0.0022, 0.5947], ["C", 0.6676, 0.1632, 0.594], ["C", 0.8345, 0.4974, 0.5935], ["C", 0.0042, 0.8327, 0.5948], ["C", 0.0003, 0.3323, 0.5933], ["Si", 0.1675, 0.6671, 0.5524], ["Si", 0.3336, 0.0002, 0.5522], ["Si", 0.1674, 0.1671, 0.5525], ["Si", 0.3328, 0.5004, 0.5521], ["Si", 0.5005, 0.8334, 0.5525], ["Si", 0.4996, 0.333, 0.5521], ["Si", 0.6681, 0.6678, 0.553], ["Si", 0.8342, 0.0004, 0.5525], ["Si", 0.6668, 0.1657, 0.5522], ["Si", 0.8335, 0.4996, 0.552], ["Si", 0.0007, 0.8332, 0.5526], ["Si", 0.9997, 0.3329, 0.552], ["C", 0.1667, 0.5, 0.5384], ["C", 0.3333, 0.8333, 0.5384], ["C", 0.1667, 1.0, 0.5384], ["C", 0.3333, 0.3333, 0.5384], ["C", 0.5, 0.6667, 0.5384], ["C", 0.5, 0.1667, 0.5384], ["C", 0.6667, 0.5, 0.5384], ["C", 0.8333, 0.8333, 0.5384], ["C", 0.6667, 1.0, 0.5384], ["C", 0.8333, 0.3333, 0.5384], ["C", 0.0, 0.6667, 0.5384], ["C", 0.0, 0.1667, 0.5384], ["Si", 0.1667, 0.5, 0.4963], ["Si", 0.3333, 0.8333, 0.4963], ["Si", 0.1667, 1.0, 0.4963], ["Si", 0.3333, 0.3333, 0.4963], ["Si", 0.5, 0.6667, 0.4963], ["Si", 0.5, 0.1667, 0.4963], ["Si", 0.6667, 0.5, 0.4963], ["Si", 0.8333, 0.8333, 0.4963], ["Si", 0.6667, 1.0, 0.4963], ["Si", 0.8333, 0.3333, 0.4963], ["Si", 0.0, 0.6667, 0.4963], ["Si", 0.0, 0.1667, 0.4963], ["C", 0.1667, 0.6667, 0.4824], ["C", 0.3333, 0.0, 0.4824], ["C", 0.1667, 0.1667, 0.4824], ["C", 0.3333, 0.5, 0.4824], ["C", 0.5, 0.8333, 0.4824], ["C", 0.5, 0.3333, 0.4824], ["C", 0.6667, 0.6667, 0.4824], ["C", 0.8333, 0.0, 0.4824], ["C", 0.6667, 0.1667, 0.4824], ["C", 0.8333, 0.5, 0.4824], ["C", 0.0, 0.8333, 0.4824], ["C", 0.0, 0.3333, 0.4824], ["Si", 0.1667, 0.6667, 0.4405], ["Si", 0.3333, 0.0, 0.4405], ["Si", 0.1667, 0.1667, 0.4405], ["Si", 0.3333, 0.5, 0.4405], ["Si", 0.5, 0.8333, 0.4405], ["Si", 0.5, 0.3333, 0.4405], ["Si", 0.6667, 0.6667, 0.4405], ["Si", 0.8333, 0.0, 0.4405], ["Si", 0.6667, 0.1667, 0.4405], ["Si", 0.8333, 0.5, 0.4405], ["Si", 0.0, 0.8333, 0.4405], ["Si", 0.0, 0.3333, 0.4405], ["C", 1.0, 0.5, 0.4266], ["C", 0.1667, 0.8333, 0.4266], ["C", 0.0, 0.0, 0.4266], ["C", 0.1667, 0.3333, 0.4266], ["C", 0.3333, 0.6667, 0.4266], ["C", 0.3333, 0.1667, 0.4266], ["C", 0.5, 0.5, 0.4266], ["C", 0.6667, 0.8333, 0.4266], ["C", 0.5, 1.0, 0.4266], ["C", 0.6667, 0.3333, 0.4266], ["C", 0.8333, 0.6667, 0.4266], ["C", 0.8333, 0.1667, 0.4266], ["Si", 1.0, 0.5, 0.3846], ["Si", 0.1667, 0.8333, 0.3846], ["Si", 0.0, 0.0, 0.3846], ["Si", 0.1667, 0.3333, 0.3846], ["Si", 0.3333, 0.6667, 0.3846], ["Si", 0.3333, 0.1667, 0.3846], ["Si", 0.5, 0.5, 0.3846], ["Si", 0.6667, 0.8333, 0.3846], ["Si", 0.5, 1.0, 0.3846], ["Si", 0.6667, 0.3333, 0.3846], ["Si", 0.8333, 0.6667, 0.3846], ["Si", 0.8333, 0.1667, 0.3846], ["C", 0.1667, 0.6667, 0.3706], ["C", 0.3333, 0.0, 0.3706], ["C", 0.1667, 0.1667, 0.3706], ["C", 0.3333, 0.5, 0.3706], ["C", 0.5, 0.8333, 0.3706], ["C", 0.5, 0.3333, 0.3706], ["C", 0.6667, 0.6667, 0.3706], ["C", 0.8333, 0.0, 0.3706], ["C", 0.6667, 0.1667, 0.3706], ["C", 0.8333, 0.5, 0.3706], ["C", 0.0, 0.8333, 0.3706], ["C", 0.0, 0.3333, 0.3706], ["H", 0.1667, 0.6667, 0.3469], ["H", 0.3333, 0.0, 0.3469], ["H", 0.1667, 0.1667, 0.3469], ["H", 0.3333, 0.5, 0.3469], ["H", 0.5, 0.8333, 0.3469], ["H", 0.5, 0.3333, 0.3469], ["H", 0.6667, 0.6667, 0.3469], ["H", 0.8333, 0.0, 0.3469], ["H", 0.6667, 0.1667, 0.3469], ["H", 0.8333, 0.5, 0.3469], ["H", 0.0, 0.8333, 0.3469], ["H", 0.0, 0.3333, 0.3469], ["Si", 0.9982, 0.5065, 0.9991], ["Si", 0.1674, 0.8372, 0.0], ["Si", 0.0039, 0.0036, 0.9999], ["Si", 0.1627, 0.3332, 0.9974], ["Si", 0.3348, 0.6716, 0.001], ["Si", 0.3352, 0.1683, 0.0003], ["Si", 0.4983, 0.5061, 0.999], ["Si", 0.6684, 0.8383, 0.0003], ["Si", 0.5024, 0.0029, 0.0005], ["Si", 0.6654, 0.3355, 0.0007], ["Si", 0.834, 0.6699, 0.9999], ["Si", 0.8321, 0.1685, 0.0006], ["C", 0.1665, 0.6702, 0.0136], ["C", 0.3349, 0.0019, 0.0141], ["C", 0.1689, 0.1708, 0.0133], ["C", 0.3293, 0.5, 0.0131], ["C", 0.5022, 0.8374, 0.0147], ["C", 0.4991, 0.3378, 0.0133], ["C", 0.667, 0.67, 0.0134], ["C", 0.8366, 0.0031, 0.0138], ["C", 0.6668, 0.1695, 0.0147], ["C", 0.8315, 0.5021, 0.014], ["C", 0.0007, 0.836, 0.0141], ["C", 0.9997, 0.3378, 0.0125], ["Si", 0.1664, 0.6672, 0.0557], ["Si", 0.3336, 0.0001, 0.0559], ["Si", 0.1672, 0.1678, 0.0555], ["Si", 0.3321, 0.4992, 0.0553], ["Si", 0.5004, 0.8341, 0.0562], ["Si", 0.4997, 0.3344, 0.0556], ["Si", 0.6667, 0.6671, 0.0555], ["Si", 0.834, 0.0002, 0.0558], ["Si", 0.6667, 0.167, 0.0561], ["Si", 0.833, 0.5002, 0.0558], ["Si", 0.0001, 0.8338, 0.0558], ["Si", 0.0003, 0.3345, 0.0552], ["C", 0.1667, 0.5, 0.0697], ["C", 0.3333, 0.8333, 0.0697], ["C", 0.1667, 1.0, 0.0697], ["C", 0.3333, 0.3333, 0.0697], ["C", 0.5, 0.6667, 0.0697], ["C", 0.5, 0.1667, 0.0697], ["C", 0.6667, 0.5, 0.0697], ["C", 0.8333, 0.8333, 0.0697], ["C", 0.6667, 1.0, 0.0697], ["C", 0.8333, 0.3333, 0.0697], ["C", 0.0, 0.6667, 0.0697], ["C", 0.0, 0.1667, 0.0697], ["Si", 0.1667, 0.5, 0.1117], ["Si", 0.3333, 0.8333, 0.1117], ["Si", 0.1667, 1.0, 0.1117], ["Si", 0.3333, 0.3333, 0.1117], ["Si", 0.5, 0.6667, 0.1117], ["Si", 0.5, 0.1667, 0.1117], ["Si", 0.6667, 0.5, 0.1117], ["Si", 0.8333, 0.8333, 0.1117], ["Si", 0.6667, 1.0, 0.1117], ["Si", 0.8333, 0.3333, 0.1117], ["Si", 0.0, 0.6667, 0.1117], ["Si", 0.0, 0.1667, 0.1117], ["C", 0.1667, 0.6667, 0.1257], ["C", 0.3333, 0.0, 0.1257], ["C", 0.1667, 0.1667, 0.1257], ["C", 0.3333, 0.5, 0.1257], ["C", 0.5, 0.8333, 0.1257], ["C", 0.5, 0.3333, 0.1257], ["C", 0.6667, 0.6667, 0.1257], ["C", 0.8333, 0.0, 0.1257], ["C", 0.6667, 0.1667, 0.1257], ["C", 0.8333, 0.5, 0.1257], ["C", 0.0, 0.8333, 0.1257], ["C", 0.0, 0.3333, 0.1257], ["Si", 0.1667, 0.6667, 0.1676], ["Si", 0.3333, 0.0, 0.1676], ["Si", 0.1667, 0.1667, 0.1676], ["Si", 0.3333, 0.5, 0.1676], ["Si", 0.5, 0.8333, 0.1676], ["Si", 0.5, 0.3333, 0.1676], ["Si", 0.6667, 0.6667, 0.1676], ["Si", 0.8333, 0.0, 0.1676], ["Si", 0.6667, 0.1667, 0.1676], ["Si", 0.8333, 0.5, 0.1676], ["Si", 0.0, 0.8333, 0.1676], ["Si", 0.0, 0.3333, 0.1676], ["C", 1.0, 0.5, 0.1815], ["C", 0.1667, 0.8333, 0.1815], ["C", 0.0, 0.0, 0.1815], ["C", 0.1667, 0.3333, 0.1815], ["C", 0.3333, 0.6667, 0.1815], ["C", 0.3333, 0.1667, 0.1815], ["C", 0.5, 0.5, 0.1815], ["C", 0.6667, 0.8333, 0.1815], ["C", 0.5, 1.0, 0.1815], ["C", 0.6667, 0.3333, 0.1815], ["C", 0.8333, 0.6667, 0.1815], ["C", 0.8333, 0.1667, 0.1815], ["Si", 1.0, 0.5, 0.2235], ["Si", 0.1667, 0.8333, 0.2235], ["Si", 0.0, 0.0, 0.2235], ["Si", 0.1667, 0.3333, 0.2235], ["Si", 0.3333, 0.6667, 0.2235], ["Si", 0.3333, 0.1667, 0.2235], ["Si", 0.5, 0.5, 0.2235], ["Si", 0.6667, 0.8333, 0.2235], ["Si", 0.5, 1.0, 0.2235], ["Si", 0.6667, 0.3333, 0.2235], ["Si", 0.8333, 0.6667, 0.2235], ["Si", 0.8333, 0.1667, 0.2235], ["C", 0.1667, 0.6667, 0.2375], ["C", 0.3333, 0.0, 0.2375], ["C", 0.1667, 0.1667, 0.2375], ["C", 0.3333, 0.5, 0.2375], ["C", 0.5, 0.8333, 0.2375], ["C", 0.5, 0.3333, 0.2375], ["C", 0.6667, 0.6667, 0.2375], ["C", 0.8333, 0.0, 0.2375], ["C", 0.6667, 0.1667, 0.2375], ["C", 0.8333, 0.5, 0.2375], ["C", 0.0, 0.8333, 0.2375], ["C", 0.0, 0.3333, 0.2375], ["H", 0.1667, 0.6667, 0.2612], ["H", 0.3333, 0.0, 0.2612], ["H", 0.1667, 0.1667, 0.2612], ["H", 0.3333, 0.5, 0.2612], ["H", 0.5, 0.8333, 0.2612], ["H", 0.5, 0.3333, 0.2612], ["H", 0.6667, 0.6667, 0.2612], ["H", 0.8333, 0.0, 0.2612], ["H", 0.6667, 0.1667, 0.2612], ["H", 0.8333, 0.5, 0.2612], ["H", 0.0, 0.8333, 0.2612], ["H", 0.0, 0.3333, 0.2612], ["Nb", 0.7835, 0.6373, 0.8131], ["O", 0.0253, 0.0023, 0.6445], ["O", 0.4364, 0.5294, 0.7038], ["O", 0.1889, 0.8397, 0.6451], ["O", 0.0094, 0.8326, 0.9161], ["Nb", 0.4999, 0.6431, 0.6715], ["O", 0.7165, 0.6846, 0.7434], ["O", 0.1628, 0.8484, 0.9636], ["O", 0.9686, 0.6616, 0.8111], ["O", 0.3397, 0.0107, 0.8538], ["O", 0.5128, 0.7526, 0.7625], ["O", 0.6471, 0.2056, 0.7527], ["O", 0.5306, 0.2637, 0.8511], ["O", 0.2882, 0.5758, 0.8587], ["Ta", 0.3246, 0.8233, 0.6804], ["O", 0.3358, 0.0433, 0.9124], ["O", 0.9172, 0.1372, 0.6937], ["O", 0.4108, 0.9341, 0.7944], ["O", 0.0213, 0.5265, 0.8553], ["O", 0.2357, 0.2826, 0.7614], ["O", 0.203, 0.6341, 0.7853], ["Ta", 0.5216, 0.1884, 0.672], ["O", 0.6521, 0.3111, 0.6424], ["O", 0.3513, 0.6851, 0.9653], ["O", 0.2293, 0.1926, 0.8486], ["O", 0.1431, 0.3149, 0.9609], ["Nb", 0.956, 0.6054, 0.6772], ["Ta", 0.5145, 0.1758, 0.9373], ["Ta", 0.6324, 0.5389, 0.7149], ["O", 0.6826, 0.6845, 0.6826], ["Nb", 0.7179, 0.0047, 0.6813], ["O", 0.4825, 0.5035, 0.6425], ["O", 0.5158, 0.0165, 0.9638], ["O", 0.155, 0.6531, 0.6881], ["O", 0.6668, 0.159, 0.8163], ["Nb", 0.6247, 0.5081, 0.8872], ["O", 0.64, 0.1222, 0.6911], ["Nb", 0.7711, 0.2046, 0.7767], ["O", 0.728, 0.0058, 0.7779], ["Nb", 0.9531, 0.6366, 0.9331], ["O", 0.3063, 0.5434, 0.9148], ["O", 0.49, 0.9959, 0.6448], ["Nb", 0.3675, 0.7892, 0.7653], ["O", 0.5177, 0.3092, 0.9084], ["Nb", 0.4651, 0.6561, 0.936], ["O", 0.3411, 0.1515, 0.9637], ["Ta", 0.0567, 0.2461, 0.9216], ["Ta", 0.2549, 0.3911, 0.8449], ["O", 0.8623, 0.6461, 0.6444], ["O", 0.8446, 0.6717, 0.9638], ["O", 0.9586, 0.0037, 0.7487], ["O", 0.1518, 0.3395, 0.6438], ["Nb", 0.7642, 0.8762, 0.7575], ["Ta", 0.0786, 0.2075, 0.7345], ["O", 0.4281, 0.4165, 0.8721], ["Ta", 0.1533, 0.9896, 0.9356], ["O", 0.4977, 0.8193, 0.6874], ["O", 0.1397, 0.3664, 0.7057], ["Nb", 0.1353, 0.5306, 0.8882], ["Ta", 0.3609, 0.1816, 0.875], ["O", 0.1017, 0.3757, 0.8199], ["O", 0.8032, 0.5243, 0.9077], ["O", 0.8166, 0.5588, 0.7064], ["O", 0.3294, 0.8259, 0.7269], ["O", 0.6752, 0.8617, 0.6456], ["O", 0.9977, 0.3846, 0.9164], ["O", 0.8394, 0.169, 0.645], ["O", 0.6463, 0.3196, 0.9643], ["O", 0.5481, 0.8433, 0.9157], ["O", 0.1266, 0.6725, 0.9107], ["O", 0.6621, 0.8464, 0.9639], ["O", 0.6159, 0.6376, 0.9104], ["O", 0.9901, 0.528, 0.9635], ["O", 0.1805, 0.1584, 0.9119], ["O", 0.5159, 0.4087, 0.7457], ["O", 0.0263, 0.0126, 0.9635], ["O", 0.8777, 0.0737, 0.9146], ["O", 0.6346, 0.4727, 0.797], ["Ta", 0.4728, 0.0983, 0.8214], ["O", 0.8197, 0.1523, 0.9648], ["O", 0.3977, 0.181, 0.7947], ["Ta", 0.0492, 0.5237, 0.8127], ["O", 0.3834, 0.4573, 0.811], ["O", 0.9489, 0.2491, 0.7534], ["O", 0.347, 0.6784, 0.6453], ["Nb", 0.0124, 0.3287, 0.6741], ["Ta", 0.4227, 0.3571, 0.7814], ["O", 0.0344, 0.8168, 0.6909], ["O", 0.1239, 0.3252, 0.8811], ["O", 0.8873, 0.4049, 0.792], ["Ta", 0.1494, 0.9975, 0.675], ["O", 0.6426, 0.1361, 0.9155], ["O", 0.5457, 0.3392, 0.694], ["O", 0.7204, 0.9227, 0.7169], ["O", 0.9115, 0.4087, 0.6911], ["O", 0.3392, 0.012, 0.689], ["Nb", 0.6961, 0.0098, 0.9342], ["O", 0.3397, 0.1575, 0.6455], ["O", 0.7309, 0.6191, 0.8538], ["O", 0.0018, 0.4903, 0.643], ["O", 0.7914, 0.7987, 0.7967], ["O", 0.4926, 0.5247, 0.9631], ["O", 0.1551, 0.119, 0.7037]]}, "structure_after_r2scan": {"lattice_angstrom": [[9.228, 5.328, 0.0], [-9.228, 5.328, 0.0], [0.0, 0.0, 45.066]], "sites_fractional": [["Si", 0.9989, 0.4958, 0.607], ["Si", 0.171, 0.8321, 0.6083], ["Si", 0.0033, 0.9982, 0.6083], ["Si", 0.1646, 0.3337, 0.6082], ["Si", 0.3337, 0.6658, 0.6083], ["Si", 0.3332, 0.164, 0.6085], ["Si", 0.4976, 0.4983, 0.6067], ["Si", 0.6693, 0.8375, 0.6091], ["Si", 0.498, 0.9965, 0.6082], ["Si", 0.6651, 0.3283, 0.6066], ["Si", 0.8373, 0.6613, 0.6088], ["Si", 0.8339, 0.1655, 0.6085], ["C", 0.167, 0.6648, 0.5944], ["C", 0.3338, 0.9992, 0.5938], ["C", 0.1681, 0.167, 0.595], ["C", 0.3315, 0.4992, 0.5937], ["C", 0.5008, 0.8319, 0.5943], ["C", 0.4988, 0.3314, 0.5942], ["C", 0.67, 0.6677, 0.596], ["C", 0.8365, 0.9998, 0.595], ["C", 0.6663, 0.1623, 0.594], ["C", 0.8319, 0.4955, 0.5936], ["C", 0.002, 0.8307, 0.5948], ["C", 0.9984, 0.3304, 0.5935], ["Si", 0.1669, 0.6665, 0.5523], ["Si", 0.3333, 0.9998, 0.5522], ["Si", 0.1671, 0.1669, 0.5526], ["Si", 0.3324, 0.4999, 0.5521], ["Si", 0.5001, 0.8331, 0.5524], ["Si", 0.4992, 0.3325, 0.5522], ["Si", 0.6678, 0.6675, 0.5529], ["Si", 0.8338, 0.9999, 0.5526], ["Si", 0.6667, 0.1655, 0.5523], ["Si", 0.8329, 0.4991, 0.552], ["Si", 0.0004, 0.8327, 0.5526], ["Si", 0.9993, 0.3325, 0.552], ["C", 0.1667, 0.5, 0.5384], ["C", 0.3333, 0.8333, 0.5384], ["C", 0.1667, 1.0, 0.5384], ["C", 0.3333, 0.3333, 0.5384], ["C", 0.5, 0.6667, 0.5384], ["C", 0.5, 0.1667, 0.5384], ["C", 0.6667, 0.5, 0.5384], ["C", 0.8333, 0.8333, 0.5384], ["C", 0.6667, 1.0, 0.5384], ["C", 0.8333, 0.3333, 0.5384], ["C", 0.0, 0.6667, 0.5384], ["C", 0.0, 0.1667, 0.5384], ["Si", 0.1667, 0.5, 0.4963], ["Si", 0.3333, 0.8333, 0.4963], ["Si", 0.1667, 1.0, 0.4963], ["Si", 0.3333, 0.3333, 0.4963], ["Si", 0.5, 0.6667, 0.4963], ["Si", 0.5, 0.1667, 0.4963], ["Si", 0.6667, 0.5, 0.4963], ["Si", 0.8333, 0.8333, 0.4963], ["Si", 0.6667, 1.0, 0.4963], ["Si", 0.8333, 0.3333, 0.4963], ["Si", 0.0, 0.6667, 0.4963], ["Si", 0.0, 0.1667, 0.4963], ["C", 0.1667, 0.6667, 0.4824], ["C", 0.3333, 0.0, 0.4824], ["C", 0.1667, 0.1667, 0.4824], ["C", 0.3333, 0.5, 0.4824], ["C", 0.5, 0.8333, 0.4824], ["C", 0.5, 0.3333, 0.4824], ["C", 0.6667, 0.6667, 0.4824], ["C", 0.8333, 0.0, 0.4824], ["C", 0.6667, 0.1667, 0.4824], ["C", 0.8333, 0.5, 0.4824], ["C", 0.0, 0.8333, 0.4824], ["C", 0.0, 0.3333, 0.4824], ["Si", 0.1667, 0.6667, 0.4405], ["Si", 0.3333, 0.0, 0.4405], ["Si", 0.1667, 0.1667, 0.4405], ["Si", 0.3333, 0.5, 0.4405], ["Si", 0.5, 0.8333, 0.4405], ["Si", 0.5, 0.3333, 0.4405], ["Si", 0.6667, 0.6667, 0.4405], ["Si", 0.8333, 0.0, 0.4405], ["Si", 0.6667, 0.1667, 0.4405], ["Si", 0.8333, 0.5, 0.4405], ["Si", 0.0, 0.8333, 0.4405], ["Si", 0.0, 0.3333, 0.4405], ["C", 1.0, 0.5, 0.4266], ["C", 0.1667, 0.8333, 0.4266], ["C", 0.0, 0.0, 0.4266], ["C", 0.1667, 0.3333, 0.4266], ["C", 0.3333, 0.6667, 0.4266], ["C", 0.3333, 0.1667, 0.4266], ["C", 0.5, 0.5, 0.4266], ["C", 0.6667, 0.8333, 0.4266], ["C", 0.5, 1.0, 0.4266], ["C", 0.6667, 0.3333, 0.4266], ["C", 0.8333, 0.6667, 0.4266], ["C", 0.8333, 0.1667, 0.4266], ["Si", 1.0, 0.5, 0.3846], ["Si", 0.1667, 0.8333, 0.3846], ["Si", 0.0, 0.0, 0.3846], ["Si", 0.1667, 0.3333, 0.3846], ["Si", 0.3333, 0.6667, 0.3846], ["Si", 0.3333, 0.1667, 0.3846], ["Si", 0.5, 0.5, 0.3846], ["Si", 0.6667, 0.8333, 0.3846], ["Si", 0.5, 1.0, 0.3846], ["Si", 0.6667, 0.3333, 0.3846], ["Si", 0.8333, 0.6667, 0.3846], ["Si", 0.8333, 0.1667, 0.3846], ["C", 0.1667, 0.6667, 0.3706], ["C", 0.3333, 0.0, 0.3706], ["C", 0.1667, 0.1667, 0.3706], ["C", 0.3333, 0.5, 0.3706], ["C", 0.5, 0.8333, 0.3706], ["C", 0.5, 0.3333, 0.3706], ["C", 0.6667, 0.6667, 0.3706], ["C", 0.8333, 0.0, 0.3706], ["C", 0.6667, 0.1667, 0.3706], ["C", 0.8333, 0.5, 0.3706], ["C", 0.0, 0.8333, 0.3706], ["C", 0.0, 0.3333, 0.3706], ["H", 0.1667, 0.6667, 0.3469], ["H", 0.3333, 0.0, 0.3469], ["H", 0.1667, 0.1667, 0.3469], ["H", 0.3333, 0.5, 0.3469], ["H", 0.5, 0.8333, 0.3469], ["H", 0.5, 0.3333, 0.3469], ["H", 0.6667, 0.6667, 0.3469], ["H", 0.8333, 0.0, 0.3469], ["H", 0.6667, 0.1667, 0.3469], ["H", 0.8333, 0.5, 0.3469], ["H", 0.0, 0.8333, 0.3469], ["H", 0.0, 0.3333, 0.3469], ["Si", 0.9968, 0.5041, 0.9993], ["Si", 0.1661, 0.8351, 0.0004], ["Si", 0.0024, 0.0018, 0.0001], ["Si", 0.1624, 0.3318, 0.998], ["Si", 0.3334, 0.6696, 0.0011], ["Si", 0.3338, 0.1663, 0.0006], ["Si", 0.4973, 0.5043, 0.9992], ["Si", 0.6669, 0.8362, 0.0005], ["Si", 0.5013, 0.0008, 0.0009], ["Si", 0.6641, 0.3337, 0.0008], ["Si", 0.8326, 0.6683, 0.0001], ["Si", 0.8322, 0.1667, 0.0002], ["C", 0.1655, 0.6683, 0.0136], ["C", 0.334, 0.0002, 0.0142], ["C", 0.168, 0.1691, 0.0135], ["C", 0.3288, 0.4989, 0.0133], ["C", 0.5008, 0.8355, 0.0147], ["C", 0.4981, 0.3363, 0.0133], ["C", 0.666, 0.6685, 0.0134], ["C", 0.8353, 0.0014, 0.0138], ["C", 0.6668, 0.1682, 0.0144], ["C", 0.8302, 0.5004, 0.014], ["C", 0.9995, 0.8345, 0.0142], ["C", 0.9987, 0.336, 0.0125], ["Si", 0.1662, 0.6668, 0.0557], ["Si", 0.3334, 0.9997, 0.056], ["Si", 0.1671, 0.1674, 0.0556], ["Si", 0.332, 0.499, 0.0554], ["Si", 0.5002, 0.8339, 0.0562], ["Si", 0.4994, 0.3341, 0.0556], ["Si", 0.6665, 0.6669, 0.0556], ["Si", 0.8338, 0.9999, 0.0558], ["Si", 0.6669, 0.1669, 0.056], ["Si", 0.8326, 0.4998, 0.0558], ["Si", 0.9997, 0.8335, 0.0559], ["Si", 1.0, 0.3341, 0.0552], ["C", 0.1667, 0.5, 0.0697], ["C", 0.3333, 0.8333, 0.0697], ["C", 0.1667, 1.0, 0.0697], ["C", 0.3333, 0.3333, 0.0697], ["C", 0.5, 0.6667, 0.0697], ["C", 0.5, 0.1667, 0.0697], ["C", 0.6667, 0.5, 0.0697], ["C", 0.8333, 0.8333, 0.0697], ["C", 0.6667, 1.0, 0.0697], ["C", 0.8333, 0.3333, 0.0697], ["C", 0.0, 0.6667, 0.0697], ["C", 0.0, 0.1667, 0.0697], ["Si", 0.1667, 0.5, 0.1117], ["Si", 0.3333, 0.8333, 0.1117], ["Si", 0.1667, 1.0, 0.1117], ["Si", 0.3333, 0.3333, 0.1117], ["Si", 0.5, 0.6667, 0.1117], ["Si", 0.5, 0.1667, 0.1117], ["Si", 0.6667, 0.5, 0.1117], ["Si", 0.8333, 0.8333, 0.1117], ["Si", 0.6667, 1.0, 0.1117], ["Si", 0.8333, 0.3333, 0.1117], ["Si", 0.0, 0.6667, 0.1117], ["Si", 0.0, 0.1667, 0.1117], ["C", 0.1667, 0.6667, 0.1257], ["C", 0.3333, 0.0, 0.1257], ["C", 0.1667, 0.1667, 0.1257], ["C", 0.3333, 0.5, 0.1257], ["C", 0.5, 0.8333, 0.1257], ["C", 0.5, 0.3333, 0.1257], ["C", 0.6667, 0.6667, 0.1257], ["C", 0.8333, 0.0, 0.1257], ["C", 0.6667, 0.1667, 0.1257], ["C", 0.8333, 0.5, 0.1257], ["C", 0.0, 0.8333, 0.1257], ["C", 0.0, 0.3333, 0.1257], ["Si", 0.1667, 0.6667, 0.1676], ["Si", 0.3333, 0.0, 0.1676], ["Si", 0.1667, 0.1667, 0.1676], ["Si", 0.3333, 0.5, 0.1676], ["Si", 0.5, 0.8333, 0.1676], ["Si", 0.5, 0.3333, 0.1676], ["Si", 0.6667, 0.6667, 0.1676], ["Si", 0.8333, 0.0, 0.1676], ["Si", 0.6667, 0.1667, 0.1676], ["Si", 0.8333, 0.5, 0.1676], ["Si", 0.0, 0.8333, 0.1676], ["Si", 0.0, 0.3333, 0.1676], ["C", 1.0, 0.5, 0.1815], ["C", 0.1667, 0.8333, 0.1815], ["C", 0.0, 0.0, 0.1815], ["C", 0.1667, 0.3333, 0.1815], ["C", 0.3333, 0.6667, 0.1815], ["C", 0.3333, 0.1667, 0.1815], ["C", 0.5, 0.5, 0.1815], ["C", 0.6667, 0.8333, 0.1815], ["C", 0.5, 1.0, 0.1815], ["C", 0.6667, 0.3333, 0.1815], ["C", 0.8333, 0.6667, 0.1815], ["C", 0.8333, 0.1667, 0.1815], ["Si", 1.0, 0.5, 0.2235], ["Si", 0.1667, 0.8333, 0.2235], ["Si", 0.0, 0.0, 0.2235], ["Si", 0.1667, 0.3333, 0.2235], ["Si", 0.3333, 0.6667, 0.2235], ["Si", 0.3333, 0.1667, 0.2235], ["Si", 0.5, 0.5, 0.2235], ["Si", 0.6667, 0.8333, 0.2235], ["Si", 0.5, 1.0, 0.2235], ["Si", 0.6667, 0.3333, 0.2235], ["Si", 0.8333, 0.6667, 0.2235], ["Si", 0.8333, 0.1667, 0.2235], ["C", 0.1667, 0.6667, 0.2375], ["C", 0.3333, 0.0, 0.2375], ["C", 0.1667, 0.1667, 0.2375], ["C", 0.3333, 0.5, 0.2375], ["C", 0.5, 0.8333, 0.2375], ["C", 0.5, 0.3333, 0.2375], ["C", 0.6667, 0.6667, 0.2375], ["C", 0.8333, 0.0, 0.2375], ["C", 0.6667, 0.1667, 0.2375], ["C", 0.8333, 0.5, 0.2375], ["C", 0.0, 0.8333, 0.2375], ["C", 0.0, 0.3333, 0.2375], ["H", 0.1667, 0.6667, 0.2612], ["H", 0.3333, 0.0, 0.2612], ["H", 0.1667, 0.1667, 0.2612], ["H", 0.3333, 0.5, 0.2612], ["H", 0.5, 0.8333, 0.2612], ["H", 0.5, 0.3333, 0.2612], ["H", 0.6667, 0.6667, 0.2612], ["H", 0.8333, 0.0, 0.2612], ["H", 0.6667, 0.1667, 0.2612], ["H", 0.8333, 0.5, 0.2612], ["H", 0.0, 0.8333, 0.2612], ["H", 0.0, 0.3333, 0.2612], ["Nb", 0.7752, 0.6222, 0.8127], ["O", 0.0201, 0.9961, 0.6446], ["O", 0.428, 0.5197, 0.703], ["O", 0.1858, 0.8359, 0.645], ["O", 0.0059, 0.8261, 0.9163], ["Nb", 0.4941, 0.6376, 0.671], ["O", 0.7089, 0.6721, 0.7431], ["O", 0.1608, 0.8441, 0.9639], ["O", 0.9582, 0.6422, 0.8114], ["O", 0.3333, 0.9976, 0.8543], ["O", 0.5027, 0.742, 0.762], ["O", 0.6312, 0.1828, 0.7545], ["O", 0.5213, 0.2507, 0.8503], ["O", 0.2791, 0.5618, 0.8583], ["Ta", 0.3146, 0.8126, 0.6807], ["O", 0.3316, 0.0351, 0.9131], ["O", 0.9104, 0.1273, 0.6938], ["O", 0.3971, 0.9155, 0.7946], ["O", 0.0121, 0.5099, 0.8561], ["O", 0.2221, 0.2632, 0.7614], ["O", 0.1926, 0.6137, 0.7856], ["Ta", 0.5162, 0.1802, 0.6715], ["O", 0.6479, 0.3083, 0.6427], ["O", 0.3483, 0.6812, 0.9653], ["O", 0.2187, 0.1772, 0.85], ["O", 0.1445, 0.3133, 0.9615], ["Nb", 0.9473, 0.5972, 0.6766], ["Ta", 0.5115, 0.17, 0.938], ["Ta", 0.621, 0.5281, 0.7143], ["O", 0.6761, 0.6793, 0.6833], ["Nb", 0.7114, 0.9973, 0.6815], ["O", 0.4823, 0.5005, 0.6424], ["O", 0.514, 0.0124, 0.9639], ["O", 0.1466, 0.6397, 0.6873], ["O", 0.6557, 0.1396, 0.8175], ["Nb", 0.6185, 0.4976, 0.8871], ["O", 0.6355, 0.1164, 0.6916], ["Nb", 0.76, 0.1859, 0.7778], ["O", 0.7216, 0.9895, 0.7796], ["Nb", 0.9467, 0.6299, 0.9336], ["O", 0.304, 0.54, 0.9148], ["O", 0.4896, 0.9946, 0.6447], ["Nb", 0.3535, 0.772, 0.7652], ["O", 0.5138, 0.2993, 0.908], ["Nb", 0.462, 0.6512, 0.9364], ["O", 0.3387, 0.1479, 0.9638], ["Ta", 0.0473, 0.234, 0.9236], ["Ta", 0.2446, 0.3757, 0.8456], ["O", 0.8567, 0.6431, 0.6446], ["O", 0.8409, 0.6686, 0.9639], ["O", 0.9478, 0.9886, 0.7482], ["O", 0.1493, 0.3378, 0.6441], ["Nb", 0.7552, 0.8622, 0.7575], ["Ta", 0.0672, 0.194, 0.7342], ["O", 0.4204, 0.4034, 0.8724], ["Ta", 0.1496, 0.9829, 0.9361], ["O", 0.4887, 0.8116, 0.6877], ["O", 0.1305, 0.3554, 0.7062], ["Nb", 0.1285, 0.5176, 0.8888], ["Ta", 0.3553, 0.1695, 0.875], ["O", 0.0882, 0.3542, 0.8211], ["O", 0.7953, 0.5147, 0.9088], ["O", 0.805, 0.5469, 0.7052], ["O", 0.3152, 0.8113, 0.7271], ["O", 0.669, 0.8544, 0.6458], ["O", 0.9906, 0.3731, 0.9174], ["O", 0.8361, 0.1647, 0.6453], ["O", 0.6431, 0.3156, 0.9643], ["O", 0.5448, 0.8376, 0.9155], ["O", 0.1175, 0.6595, 0.9109], ["O", 0.6598, 0.8425, 0.964], ["O", 0.6085, 0.6276, 0.9098], ["O", 0.9849, 0.5221, 0.9636], ["O", 0.1736, 0.1506, 0.913], ["O", 0.5038, 0.3999, 0.7456], ["O", 0.0232, 0.0094, 0.9636], ["O", 0.8697, 0.0604, 0.9143], ["O", 0.6237, 0.4588, 0.7969], ["Ta", 0.4621, 0.0811, 0.8211], ["O", 0.8244, 0.1501, 0.9641], ["O", 0.3887, 0.1657, 0.7944], ["Ta", 0.0399, 0.5055, 0.8134], ["O", 0.3697, 0.4377, 0.8112], ["O", 0.9362, 0.2324, 0.7536], ["O", 0.3424, 0.6734, 0.6451], ["Nb", 0.0059, 0.3209, 0.6739], ["Ta", 0.4107, 0.3405, 0.7812], ["O", 0.0323, 0.8074, 0.6908], ["O", 0.1179, 0.3154, 0.8827], ["O", 0.876, 0.3847, 0.7934], ["Ta", 0.1449, 0.9895, 0.6744], ["O", 0.6404, 0.1316, 0.9158], ["O", 0.5359, 0.3278, 0.6943], ["O", 0.71, 0.9143, 0.7172], ["O", 0.9053, 0.3997, 0.6912], ["O", 0.334, 0.0034, 0.6891], ["Nb", 0.6921, 0.0033, 0.9341], ["O", 0.3343, 0.1511, 0.6456], ["O", 0.7236, 0.6046, 0.8536], ["O", 0.9939, 0.4851, 0.6431], ["O", 0.7848, 0.7838, 0.7963], ["O", 0.4904, 0.5214, 0.9633], ["O", 0.1461, 0.1073, 0.7035]]}, "definitions": "The barrier for holes is the channel's valence edge less the insulator's, and that for electrons is the insulator's conduction edge less the channel's. By our own rule, the glass's valence edge passes over one filled level for every 20 anions, which in oxides usually puts it 0.2 to 0.7 eV under the highest, and with nitrogen can put it further. Its conduction edge passes over up to as many empty levels that are spread over fewer than ten atoms.", "run_times": ["r²SCAN and HSE06 on the channel's crystal (8 atoms): 8 s on 16 vCPUs (Intel Xeon).", "melt, quench and vibrations of the glass with PET-MAD, 6 runs (98 atoms): 1,525 to 1,622 s each on 4 vCPUs (AMD EPYC).", "r²SCAN relaxation of the glass in the DFT code, 6 runs (98 atoms): 204 to 607 s each on 16 vCPUs (AMD EPYC, Intel Xeon).", "levels of the glass in the DFT code, once with HSE06 and twice with dielectric-dependent PBE0, 6 runs (98 atoms): 235 to 574 s each on 16 vCPUs (AMD EPYC, Intel Xeon).", "melt and quench of the insulator on the channel with PET-MAD, 10 runs (271 atoms): 747 to 1,619 s each on 16 vCPUs (AMD EPYC, Intel Xeon).", "r²SCAN relaxation of the stack in the DFT code, 10 runs (367 atoms): 195 to 731 s each on 16 vCPUs (AMD EPYC, Intel Xeon)."]}